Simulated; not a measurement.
{"material": "amorphous SiO₂/largely crystalline HfO₂ with an oxide layer of 50% B and 50% In", "family": "dipole layers between amorphous silica and largely crystalline hafnia", "design": {"dopant": "B", "codopant": "In", "share": 50}, "added_cations_1e14_per_cm2": {"B": 3.63, "In": 3.63}, "method": "Learned potentials made this structure. NEP89 quenched the two films, and PET-MAD relaxed them, and then, with every mass set to 25 u, melted the middle of the stack at 5000 K, held it at 3200 K for 4.5 ps, cooled it to 1400 K in 9 ps and then to 100 K, and relaxed it. r²SCAN at 500 eV (PAW, Γ point, dipole correction) then relaxed it for up to 12 steps, towards 0.12 eV/Å. Atoms tagged 0 stayed where the potentials put them, and those tagged 2 moved as one body. The undoped stacks' and crystalline oxides' values were calculated beforehand in the DFT code, with the same PAW files. A threshold shift is the vacuum step of a blank, which is the same stack with a layer of HfO₂, less this stack's.", "check_against_measurements": "This method missed its check: for six elements, differences between mean shifts were 0.32 V off, where 0.25 was allowed and predicting no change gives 0.44. That supports a large change's direction, and not its size. The other quantities are unchecked. No measured shift was compared for B. No measured shift was compared for In.", "limits": "There is no silicon channel, gate metal or fixed charge, and the layer was put at the interface by hand. The potentials have no explicit long-range electrostatics. PET-MAD's energies favour large dipoles more than r²SCAN's do, so it probably exaggerates differences between layers. The slab's free faces can set its gap. The melt's height is fixed by an assumed volume for each oxide, which the added thickness mostly repeats.", "note": "This is one small glass. Its step scatters from glass to glass by 0.6 to 1.2 V, depending on the layer, so only the mean of many is a prediction. A state's shares are as the DFT code divides it among the atoms, and another division would give other shares.", "zero_of_the_shifts": "The blank only adds HfO₂ to HfO₂, which should shift nothing, yet its vacuum step lies 0.26 ± 0.05 V from that of the stack with no layer, for an unknown cause. So the zero of these shifts is unsure by about that much, and those from the blank were mostly more negative than the measured ones. This layer's mean shift is negative from the blank and positive from the stack with no layer, so the calculation doesn't show which way it moves a threshold.", "threshold_shift_of_all_cells_V": {"mean": -0.071, "standard_error": 0.074, "cells": 126, "mean_from_the_stack_with_no_layer": 0.189}, "r2SCAN": {"vacuum_step_hafnia_less_silica_eV": -0.375, "slab_gap_eV": 3.102, "highest_filled_state_shares": {"Si": 0.0, "O": 0.94, "Hf": 0.03, "In": 0.02, "B": 0.01}, "lowest_empty_state_shares": {"Si": 0.04, "O": 0.54, "Hf": 0.04, "In": 0.37, "B": 0.02}, "threshold_shift_V": -1.151, "largest_force_left_eV_per_angstrom": 0.22, "dopants": {"B": {"effective_coordination_number": 2.96, "oxygen_bond_angstrom": 1.367, "share_of_its_oxygens_on_Si": 0.67, "share_of_its_oxygens_on_Hf": 0.33}, "In": {"effective_coordination_number": 4.78, "oxygen_bond_angstrom": 2.122, "share_of_its_oxygens_on_Si": 0.31, "share_of_its_oxygens_on_Hf": 0.69}}, "Si_O_Si_bridges": 42, "oxygens_on_one_Si": 12, "O_O_bonds": 0}, "structure_from_the_learned_potentials": {"cell_angstrom": [10.5, 10.5, 29.0], "elements": "Si Si O O Si O Si O Si Si O O O O O O Si O O Si O O Si O O O O O Si O O O O Si O O Si Si O O Si O Si Si O O Si Si O O O O O O Si O O O O O O O Si O O Si O Si Si O O Si O O O Hf Hf O Hf Hf O Hf Hf O O O O O O Hf O O O O O O O O O Hf Hf O O O Hf Hf O O O Hf O O O O Hf O Hf O O Hf Hf O Hf Hf Hf Hf O O O O O Hf O Hf O O O O O Hf O O O Hf O O O O O In O O B In O B O O O B O In In B", "tags": "10101111000111100010000110110000000110011110001110101001110001100001000111221222111212212211122122212112111212222121112212112121112222112121112211111111111111111111", "positions_angstrom": [[4.527, 7.036, 13.384], [3.743, 7.962, 6.281], [1.989, 9.193, 15.93], [6.683, 7.696, 8.176], [1.811, 8.404, 14.53], [1.297, 7.82, 9.616], [5.496, 8.446, 11.121], [2.709, 5.61, 9.334], [7.82, 4.75, 7.334], [2.595, 2.684, 7.61], [5.491, 1.182, 6.447], [3.916, 3.204, 12.835], [6.123, 4.659, 12.649], [3.476, 0.462, 12.81], [6.274, 9.632, 10.3], [7.615, 5.301, 8.852], [2.109, 6.927, 8.59], [10.08, 1.79, 8.446], [5.918, 7.008, 10.476], [6.416, 6.373, 9.06], [4.412, 10.348, 8.409], [3.906, 3.559, 7.929], [4.159, 0.345, 6.873], [8.876, 2.483, 13.203], [7.867, 6.308, 13.848], [9.396, 4.462, 7.17], [5.294, 1.513, 14.457], [4.502, 0.943, 10.791], [6.806, 7.455, 6.564], [1.114, 6.364, 7.458], [6.284, 1.548, 8.943], [2.072, 2.208, 9.046], [2.573, 7.153, 5.428], [4.028, 4.717, 9.05], [5.128, 5.672, 8.397], [0.263, 1.959, 11.096], [10.494, 8.78, 9.544], [6.64, 1.864, 7.378], [7.368, 5.939, 6.308], [3.871, 5.895, 12.435], [10.141, 1.674, 12.63], [3.4, 7.89, 14.198], [10.062, 9.08, 12.592], [9.496, 8.738, 6.636], [3.752, 9.564, 5.981], [1.523, 3.654, 6.937], [3.914, 1.811, 13.635], [0.673, 1.445, 9.592], [4.549, 4.176, 10.493], [0.493, 5.216, 5.241], [7.07, 4.03, 15.049], [6.892, 3.44, 7.101], [5.752, 0.67, 17.862], [9.544, 8.254, 8.197], [1.056, 6.641, 5.866], [1.102, 9.064, 13.219], [9.844, 8.58, 11.031], [0.639, 10.297, 9.52], [3.296, 7.754, 7.845], [2.926, 1.389, 6.719], [8.011, 1.134, 6.981], [9.669, 0.133, 12.589], [4.617, 4.463, 12.074], [10.473, 7.84, 5.683], [5.292, 7.533, 5.948], [9.605, 1.288, 6.952], [10.063, 10.273, 6.571], [5.414, 0.352, 9.579], [0.107, 3.94, 6.233], [7.954, 8.522, 6.094], [10.096, 2.412, 5.844], [6.71, 5.221, 14.083], [3.322, 2.137, 19.802], [8.202, 7.646, 18.405], [1.918, 3.994, 21.942], [8.638, 0.493, 23.324], [9.832, 3.682, 16.451], [4.637, 7.498, 21.749], [3.391, 0.495, 23.334], [6.052, 2.244, 22.224], [5.646, 7.01, 17.905], [1.78, 9.24, 18.103], [1.917, 2.222, 18.356], [9.889, 3.997, 21.738], [0.632, 2.299, 20.05], [9.888, 0.496, 21.742], [4.687, 2.248, 23.7], [5.69, 9.224, 20.072], [4.637, 0.498, 21.746], [0.805, 5.745, 22.224], [2.888, 1.812, 14.921], [2.341, 5.837, 16.199], [8.657, 2.368, 19.573], [9.886, 7.496, 21.739], [1.918, 7.497, 21.944], [0.669, 0.495, 18.17], [9.936, 2.247, 23.698], [7.496, 9.246, 23.748], [7.495, 5.741, 23.753], [7.292, 9.258, 16.924], [6.052, 9.245, 22.226], [3.111, 3.933, 18.079], [3.139, 7.523, 17.989], [2.245, 2.245, 23.759], [9.778, 7.391, 19.584], [9.736, 0.568, 19.568], [3.367, 5.763, 19.803], [2.246, 9.246, 23.758], [0.249, 9.213, 20.005], [3.39, 7.495, 23.336], [7.167, 0.495, 21.932], [4.637, 4.002, 21.748], [1.917, 0.495, 21.946], [8.335, 10.358, 18.415], [0.805, 2.244, 22.227], [5.801, 2.18, 20.101], [7.17, 5.82, 18.578], [5.839, 5.817, 20.149], [9.937, 9.241, 23.698], [8.641, 7.491, 23.325], [9.727, 4.076, 19.663], [7.494, 2.242, 23.747], [4.533, 0.449, 19.574], [4.51, 7.56, 19.614], [0.804, 9.244, 22.227], [2.003, 5.724, 18.339], [7.168, 3.995, 21.934], [3.146, 9.329, 19.638], [0.889, 1.898, 13.689], [5.271, 9.021, 16.249], [7.164, 7.493, 21.94], [3.39, 3.995, 23.335], [9.936, 5.742, 23.695], [8.64, 3.992, 23.323], [0.628, 5.72, 20.006], [0.651, 7.454, 18.09], [4.687, 5.746, 23.71], [8.734, 4.674, 17.834], [2.244, 5.746, 23.755], [4.533, 3.929, 19.597], [6.054, 4.043, 18.236], [8.556, 5.71, 20.102], [4.689, 9.247, 23.704], [6.05, 5.742, 22.231], [3.985, 9.156, 11.259], [5.629, 8.014, 12.704], [7.409, 0.068, 15.546], [8.432, 2.3, 16.551], [0.24, 4.991, 15.333], [7.5, 1.933, 14.671], [0.594, 3.938, 18.064], [9.074, 8.289, 13.562], [1.488, 2.002, 14.912], [7.12, 2.176, 18.223], [8.002, 7.849, 15.662], [8.317, 7.502, 14.398], [0.934, 2.314, 16.106], [5.329, 6.201, 14.599], [0.969, 7.044, 14.66], [1.205, 5.934, 15.404], [3.148, 0.57, 17.722], [4.284, 7.196, 16.293], [4.536, 0.426, 16.149], [3.943, 0.004, 11.614]]}, "structure_after_r2SCAN": {"cell_angstrom": [10.5, 10.5, 29.0], "elements": "Si Si O O Si O Si O Si Si O O O O O O Si O O Si O O Si O O O O O Si O O O O Si O O Si Si O O Si O Si Si O O Si Si O O O O O O Si O O O O O O O Si O O Si O Si Si O O Si O O O Hf Hf O Hf Hf O Hf Hf O O O O O O Hf O O O O O O O O O Hf Hf O O O Hf Hf O O O Hf O O O O Hf O Hf O O Hf Hf O Hf Hf Hf Hf O O O O O Hf O Hf O O O O O Hf O O O Hf O O O O O In O O B In O B O O O B O In In B", "tags": "10101111000111100010000110110000000110011110001110101001110001100001000111221222111212212211122122212112111212222121112212112121112222112121112211111111111111111111", "positions_angstrom": [[4.626, 6.923, 13.228], [3.743, 7.962, 6.281], [1.816, 8.792, 15.617], [6.683, 7.696, 8.176], [1.735, 8.102, 14.169], [1.296, 7.823, 9.61], [5.529, 8.447, 11.084], [2.719, 5.616, 9.341], [7.82, 4.75, 7.334], [2.595, 2.684, 7.61], [5.491, 1.182, 6.447], [3.796, 3.135, 12.737], [6.151, 4.312, 12.584], [3.423, 0.354, 12.748], [6.312, 9.645, 10.287], [7.615, 5.301, 8.852], [2.109, 6.927, 8.59], [10.08, 1.79, 8.446], [5.955, 7.004, 10.469], [6.416, 6.373, 9.06], [4.412, 10.348, 8.409], [3.906, 3.559, 7.929], [4.159, 0.345, 6.873], [8.956, 2.374, 13.313], [7.848, 6.216, 13.393], [9.396, 4.462, 7.17], [5.238, 1.424, 14.316], [4.51, 0.913, 10.793], [6.806, 7.455, 6.564], [1.114, 6.364, 7.458], [6.284, 1.548, 8.943], [2.072, 2.208, 9.046], [2.573, 7.153, 5.428], [4.028, 4.717, 9.05], [5.128, 5.672, 8.397], [0.167, 1.953, 11.011], [10.491, 8.772, 9.508], [6.64, 1.864, 7.378], [7.368, 5.939, 6.308], [4.027, 5.8, 12.226], [10.142, 1.588, 12.539], [3.356, 7.684, 13.894], [9.984, 9.003, 12.459], [9.496, 8.738, 6.636], [3.752, 9.564, 5.981], [1.523, 3.654, 6.937], [3.849, 1.744, 13.535], [0.678, 1.427, 9.564], [4.587, 4.041, 10.407], [0.493, 5.216, 5.241], [7.432, 4.014, 14.88], [6.892, 3.44, 7.101], [5.47, 0.287, 17.507], [9.544, 8.254, 8.197], [1.056, 6.641, 5.866], [1.054, 8.92, 12.943], [9.719, 8.539, 10.908], [0.656, 10.281, 9.498], [3.296, 7.754, 7.845], [2.926, 1.389, 6.719], [8.011, 1.134, 6.981], [9.607, 0.067, 12.485], [4.646, 4.304, 11.988], [10.473, 7.84, 5.683], [5.292, 7.533, 5.948], [9.605, 1.288, 6.952], [10.063, 10.273, 6.571], [5.424, 0.347, 9.574], [0.107, 3.94, 6.233], [7.954, 8.522, 6.094], [10.096, 2.412, 5.844], [6.806, 5.086, 13.884], [3.014, 1.818, 19.369], [7.883, 7.339, 18.066], [1.625, 3.652, 21.538], [8.345, 0.151, 22.92], [9.381, 3.526, 15.923], [4.343, 7.157, 21.344], [3.098, 0.153, 22.929], [5.759, 1.903, 21.819], [5.367, 6.735, 17.536], [1.471, 8.906, 17.801], [1.566, 1.916, 17.924], [9.596, 3.655, 21.334], [0.337, 1.981, 19.629], [9.594, 0.154, 21.337], [4.394, 1.906, 23.296], [5.394, 8.879, 19.661], [4.344, 0.157, 21.342], [0.512, 5.403, 21.819], [2.826, 1.709, 14.832], [2.217, 5.582, 15.799], [8.354, 2.043, 19.236], [9.593, 7.154, 21.334], [1.624, 7.155, 21.539], [0.354, 0.163, 17.762], [9.642, 1.906, 23.294], [7.202, 8.904, 23.343], [7.202, 5.399, 23.348], [7.003, 8.881, 16.659], [5.759, 8.903, 21.821], [2.807, 3.604, 17.653], [2.815, 7.199, 17.7], [1.951, 1.904, 23.355], [9.488, 7.044, 19.188], [9.45, 0.253, 19.18], [3.053, 5.392, 19.408], [1.952, 8.904, 23.354], [-0.024, 8.875, 19.582], [3.096, 7.153, 22.931], [6.874, 0.153, 21.528], [4.344, 3.661, 21.344], [1.624, 0.153, 21.541], [8.015, 10.029, 18.091], [0.511, 1.903, 21.823], [5.494, 1.836, 19.702], [6.863, 5.495, 18.201], [5.526, 5.484, 19.749], [9.643, 8.9, 23.294], [8.348, 7.15, 22.92], [9.431, 3.74, 19.243], [7.201, 1.901, 23.342], [4.205, 0.113, 19.201], [4.207, 7.224, 19.261], [0.51, 8.902, 21.822], [1.688, 5.363, 17.952], [6.874, 3.653, 21.529], [2.831, 9.006, 19.325], [1.012, 1.762, 13.398], [5.016, 8.699, 15.855], [6.871, 7.151, 21.536], [3.096, 3.653, 22.93], [9.643, 5.401, 23.291], [8.347, 3.651, 22.918], [0.33, 5.383, 19.614], [0.334, 7.1, 17.677], [4.394, 5.404, 23.306], [8.452, 4.423, 17.434], [1.951, 5.404, 23.35], [4.21, 3.585, 19.188], [5.765, 3.707, 17.844], [8.247, 5.369, 19.709], [4.396, 8.906, 23.3], [5.757, 5.401, 21.827], [3.999, 9.105, 11.155], [5.667, 8.033, 12.658], [7.224, -0.358, 15.222], [8.233, 1.94, 16.328], [0.121, 4.751, 14.998], [7.424, 1.493, 14.465], [0.261, 3.649, 17.634], [9.035, 8.239, 13.473], [1.413, 1.843, 14.698], [6.813, 1.812, 17.9], [7.821, 7.498, 15.398], [8.23, 7.339, 14.13], [0.673, 2.059, 15.779], [5.405, 6.017, 14.391], [0.98, 6.685, 14.078], [1.114, 5.648, 14.954], [2.837, 0.196, 17.375], [3.96, 6.923, 16.002], [4.246, 0.076, 15.834], [3.929, -0.064, 11.561]]}, "run_times": ["melt and quench of 2 cells with the learned potential PET-MAD, 64 runs (164 atoms): 2,041 to 6,182 s each on 4 vCPUs (AMD EPYC, Intel Xeon).", "r²SCAN relaxation, 128 runs (164 atoms): 115 to 1,090 s each on 16 vCPUs (AMD EPYC, Intel Xeon).", "HSE06 single point, 4 runs (164 atoms): 442 to 849 s each on 16 vCPUs (AMD EPYC, Intel Xeon)."]}